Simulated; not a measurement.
{"formula": "MgZnSe2", "space_group": "R3m", "property": "infrared spectrum", "method": {"name": "r²SCAN+rVV10, from the harmonic vibrations at Γ and the Born charges, with the response to a field in r²SCAN", "program": "dft", "known_error": "In our tests of r²SCAN on 200 measured infrared and Raman lines of 41 crystals, half of the frequencies were within 1.6% and nine in ten within 7%, soft ones worst, but no intensity was compared with a measurement."}, "notes": ["By symmetry, the optical modes are 3A1 + 3E, seen in both Raman and infrared spectra.", "Only a few kinds of bond are examined in naming a mode's motion, so it may also stretch others.", "The lines are at their harmonic, transverse frequencies. Stability away from Γ wasn't calculated. Intensities are areas, averaged over directions and for a mole of the formula as it's written. A relative one has the largest as 100. Brackets give the direction of the field that is absorbed. Only the main shares of the kinetic energy are given.", "The remaining notes are on the crystal's structure and ground state.", "The gap in r²SCAN+rVV10 is typically 20 to 30% too narrow, by our tests."], "caution": "The crystal's structure or ground state is in some doubt; see the notes after the results.", "structure": {"cell": {"a": 4.084, "c": 20.106}, "sites": [["Mg", "3a", 0, 0, 0], ["Zn", "3a", 0, 0, 0.5001], ["Se", "3a", 0, 0, 0.1279], ["Se", "3a", 0, 0, 0.6216]], "relaxed_in": "r²SCAN+rVV10", "starting_structure": "a calculated one from the Alexandria database"}, "values": {"infrared_active_lines": 6, "strongest_line_cm-1": 298, "its_intensity_km_per_mol": 348, "total_intensity_km_per_mol": 918, "highest_polar_longitudinal_frequency_cm-1": 340, "lines": [{"frequency_cm-1": 54, "symmetry": "E (⊥ c)", "relative_intensity": 0, "raman_active": true, "kinetic_energy": "Se 64%, Zn 22%"}, {"frequency_cm-1": 174, "symmetry": "A1 (∥ c)", "relative_intensity": 4, "raman_active": true, "kinetic_energy": "Se 73%, Zn 25%"}, {"frequency_cm-1": 188, "symmetry": "E (⊥ c)", "relative_intensity": 72, "raman_active": true, "kinetic_energy": "Zn 51%, Se 49%", "motion": "stretches Zn–Se"}, {"frequency_cm-1": 209, "symmetry": "A1 (∥ c)", "relative_intensity": 28, "raman_active": true, "kinetic_energy": "Se 52%, Zn 47%", "motion": "stretches Zn–Se"}, {"frequency_cm-1": 298, "symmetry": "E (⊥ c)", "relative_intensity": 100, "raman_active": true, "kinetic_energy": "Mg 76%, Se 24%", "motion": "stretches Mg–Se"}, {"frequency_cm-1": 301, "symmetry": "A1 (∥ c)", "relative_intensity": 60, "raman_active": true, "kinetic_energy": "Mg 88%", "motion": "stretches Mg–Se"}]}, "ground_state": {"method": "r²SCAN+rVV10", "program": "dft", "energy_above_hull_meV_per_atom": 32, "magnetic_order": "none"}, "notes_on_the_results": {"notes": ["The Born charges, as means over directions and each element's atoms, are 1.90 for Mg, 2.05 for Zn and −1.98 for Se.", "The remaining notes are on the crystal's structure and ground state.", "Another structure of this formula, one from Alexandria in space group Pna2_1, lies 8 meV per atom below the crystal."]}, "run_times": {"this_property": ["r²SCAN+rVV10 finite-difference Γ-point phonons with their ground state (4 atoms, 196 k-points): 17 s on 16 vCPUs (AMD EPYC).", "r²SCAN DFPT permittivity and Born charges with their ground state (4 atoms, 196 k-points, further k-points of its own for the field's response): 39 s on 4 vCPUs (AMD EPYC).", "Together these used 7.1 vCPU-minutes."]}}